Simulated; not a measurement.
{"material": "amorphous Al₆₁Ti₂₄Hf₁₅ oxide", "family": "amorphous high-κ oxides", "design": {"base": "Al", "second": "Ti", "second_percent": 24, "third": "Hf", "third_percent": 15, "fourth": null, "fourth_percent": 0, "nitrogen": 0}, "nominal_atomic_percent": {"Al": 22.63, "Hf": 5.57, "O": 62.89, "Ti": 8.91}, "method": "One cell of this glass, which learned potentials quenched from the melt and DFT then relaxed. One cell's values scatter about the glass's. Springs kept the hot anions from pairing. So fast a quench leaves more disorder than a real glass has, and the composition may really crystallise or unmix. VASP then calculated the cells in r²SCAN+rVV10 at one k-point, without spin. A cell counts as relaxed if no force is over 0.15 eV/Å. A learned potential proposes how the ions follow a strain or a field, and directions in which it slides are pinned. That can leave one cell's modulus a fifth too high. The moduli are Voigt's averages, an upper bound. Neighbours are counted within 1.32 times the cation's usual distance to its three nearest anions, and their means are over the cations. The mean bond length averages each kind of bond's median. The formation energy is from the elements' crystals and molecules, whose runs had their own cutoff and k-meshes, with no correction. The electrons' responses are plain r²SCAN's. The spectrum is of independent electrons on a finer mesh, with the empty bands raised by HSE06's shift. Tauc's line is fitted where α is 30,000 to 200,000 per cm, and no gap is given where it ends well below the cells' lowest transitions. The index is at 633 nm, from ε∞ in a finite field, with that spectrum's dispersion.", "check_against_measurements": {"summary": "Against measurements on dense films and bulk glasses of oxides and oxynitrides, this method's mean error, and its root-mean-square error in a change, were: density 1% low and 5% (45 cases); Young's modulus 18% low and 21% (29 cases); index 1% high and 3% (34 cases); dielectric constant κ 3% low and 37% (76 cases); Tauc gap 13% low and 23% (31 cases, and 1 with no value). Over amorphous materials of all sorts, they were 1% high and 2% for 50 bond lengths, and 1% high and 13% for 53 coordination numbers. No formation energy or thermal conductivity was compared.", "properties": {"density": {"bar": "met", "least_change_taken_as_resolved": "12%"}, "Young's modulus": {"bar": "missed, with an error in a change of 21% (23% among films), against a bar of 11% and 64% for predicting no change", "least_change_taken_as_resolved": "26%"}, "refractive index": {"bar": "missed, with an error in a change of 4.1% among films, against a bar of 3.5% and 19% for predicting no change", "least_change_taken_as_resolved": "7%"}, "dielectric constant κ": {"bar": "missed, with an error in a change of 37% (45% among films), against a bar of 15% and 90% for predicting no change", "least_change_taken_as_resolved": "57%"}, "Tauc gap": {"bar": "missed, with an error in a change of 23%, against a bar of 9% and 39% for predicting no change", "least_change_taken_as_resolved": "26%"}, "mean bond length": {"bar": "missed, with an error in a change of 2.7% among films, against a bar of 2% and 22% for predicting no change", "least_change_taken_as_resolved": "4%"}, "mean coordination number": {"bar": "missed, with an error in a change of 13% (15% among films), against a bar of 10% and 69% for predicting no change", "least_change_taken_as_resolved": "17%"}}}, "atoms_in_the_cell": {"Al": 22, "Hf": 6, "O": 63, "Ti": 9}, "density_g_per_cm3": 4.695, "youngs_modulus_gpa": 145.499, "mean_coordination": 5.27, "mean_bond_length_angstrom": 1.914, "formation_energy_ev_per_atom": -3.316, "static_dielectric_constant": 15.487, "refractive_index": 1.963, "tauc_gap_ev": 4.571, "bulk_modulus_gpa": 110.548, "shear_modulus_gpa": 56.807, "electronic_dielectric_constant": 3.728, "hse06_gap_between_levels_at_gamma_ev": 3.794, "failures": [], "structure_from_the_learned_potential": {"cubic_cell_side_angstrom": 10.31, "positions_angstrom": {"Al": [[7.178, 9.147, 8.986], [6.521, 7.394, 4.685], [8.518, 8.306, 6.1], [5.107, 0.61, 8.997], [0.084, 3.795, 8.507], [0.117, 0.616, 5.77], [3.728, 5.32, 7.923], [7.187, 5.467, 7.266], [2.945, 0.112, 4.245], [5.128, 3.431, 0.099], [3.53, 7.801, 4.371], [0.983, 6.496, 6.306], [8.14, 3.858, 0.157], [4.218, 2.484, 3.883], [9.498, 2.94, 2.998], [9.034, 3.17, 5.953], [8.438, 8.167, 1.958], [0.089, 5.891, 0.86], [7.743, 6.694, 9.974], [1.981, 1.932, 1.662], [2.357, 4.49, 0.203], [0.197, 0.054, 2.829]], "Hf": [[2.244, 8.005, 1.511], [1.741, 3.639, 6.091], [2.631, 8.742, 7.251], [4.842, 0.148, 1.707], [1.941, 4.984, 3.127], [9.137, 5.986, 3.965]], "O": [[6.334, 7.444, 9.157], [5.668, 1.805, 7.643], [1.301, 2.616, 7.886], [5.759, 9.612, 10.277], [8.534, 8.673, 7.827], [3.569, 9.141, 3.105], [3.645, 7.253, 8.473], [9.066, 9.848, 5.294], [3.98, 1.272, 5.175], [2.632, 3.577, 1.679], [8.694, 3.948, 4.371], [9.828, 6.989, 2.289], [8.5, 8.359, 0.001], [0.923, 5.241, 4.887], [2.045, 5.336, 7.283], [1.373, 0.046, 6.894], [8.233, 1.735, 3.661], [7.441, 6.576, 5.922], [0.65, 7.463, 0.013], [9.089, 2.948, 9.302], [5.553, 4.366, 1.591], [6.288, 9.795, 2.829], [7.083, 5.334, 3.323], [5.553, 2.058, 2.72], [4.361, 6.843, 1.027], [3.678, 3.559, 6.908], [8.898, 9.782, 2.549], [5.417, 5.202, 7.295], [5.495, 3.576, 4.681], [2.457, 6.914, 3.284], [8.947, 1.645, 6.937], [7.54, 0.619, 9.149], [0.748, 4.633, 9.864], [3.826, 4.441, 9.557], [3.507, 9.171, 0.469], [1.925, 5.88, 1.223], [5.034, 6.908, 3.942], [0.493, 10.089, 9.297], [6.667, 3.51, 9.578], [8.251, 5.841, 8.528], [2.467, 7.369, 5.761], [0.864, 7.772, 7.665], [3.422, 0.145, 8.376], [4.807, 1.679, 0.133], [3.88, 9.224, 5.591], [7.405, 3.717, 6.78], [3.195, 1.259, 2.762], [1.173, 0.021, 4.337], [0.051, 4.533, 2.536], [1.206, 9.586, 1.723], [9.821, 7.169, 5.511], [5.761, 9.631, 7.82], [8.697, 5.457, 0.559], [6.958, 7.114, 1.365], [0.295, 2.361, 5.231], [2.034, 1.763, 10.268], [0.377, 1.79, 2.367], [10.035, 4.34, 6.885], [6.65, 8.971, 5.466], [7.925, 7.699, 3.685], [2.857, 3.606, 4.288], [6.59, 1.109, 5.316], [8.127, 3.203, 1.781]], "Ti": [[4.695, 7.914, 9.908], [10.108, 8.495, 9.064], [5.746, 6.105, 2.216], [5.432, 0.086, 6.145], [1.75, 0.995, 8.696], [5.422, 3.362, 6.508], [6.856, 3.348, 3.169], [7.713, 2.077, 8.242], [7.619, 0.043, 4.038]]}}, "structure_relaxed_by_dft": {"cubic_cell_side_angstrom": 10.316, "positions_angstrom": {"Al": [[7.189, 9.159, 9.007], [6.527, 7.389, 4.689], [8.524, 8.318, 6.106], [5.111, 0.614, 9.002], [0.096, 3.792, 8.516], [0.118, 0.617, 5.777], [3.729, 5.334, 7.926], [7.198, 5.476, 7.269], [2.94, 0.113, 4.237], [5.123, 3.439, 0.096], [3.532, 7.805, 4.368], [0.984, 6.505, 6.305], [8.147, 3.853, 0.163], [4.217, 2.481, 3.886], [9.503, 2.95, 2.998], [9.044, 3.176, 5.962], [8.441, 8.172, 1.96], [0.085, 5.889, 0.87], [7.745, 6.695, 9.979], [1.976, 1.924, 1.658], [2.361, 4.506, 0.207], [0.198, 0.057, 2.824]], "Hf": [[2.232, 8.006, 1.509], [1.745, 3.646, 6.088], [2.638, 8.746, 7.251], [4.84, 0.149, 1.707], [1.941, 4.99, 3.128], [9.146, 5.989, 3.97]], "O": [[6.336, 7.461, 9.171], [5.676, 1.816, 7.653], [1.311, 2.619, 7.886], [5.758, 9.624, 10.284], [8.539, 8.69, 7.837], [3.576, 9.149, 3.104], [3.653, 7.249, 8.466], [9.07, 9.86, 5.299], [3.974, 1.266, 5.174], [2.615, 3.575, 1.674], [8.711, 3.951, 4.38], [9.833, 7.0, 2.288], [8.499, 8.364, 0.007], [0.922, 5.25, 4.886], [2.049, 5.346, 7.279], [1.383, 0.046, 6.89], [8.218, 1.747, 3.661], [7.454, 6.571, 5.917], [0.649, 7.472, 0.023], [9.096, 2.956, 9.306], [5.522, 4.367, 1.602], [6.289, 9.797, 2.829], [7.09, 5.331, 3.326], [5.554, 2.051, 2.724], [4.363, 6.848, 1.038], [3.681, 3.573, 6.903], [8.904, 9.789, 2.557], [5.426, 5.203, 7.312], [5.507, 3.557, 4.691], [2.46, 6.92, 3.284], [8.939, 1.645, 6.941], [7.548, 0.626, 9.164], [0.753, 4.635, 9.872], [3.827, 4.45, 9.56], [3.503, 9.17, 0.458], [1.921, 5.886, 1.228], [5.04, 6.908, 3.95], [0.498, 10.08, 9.29], [6.668, 3.526, 9.591], [8.269, 5.874, 8.521], [2.464, 7.382, 5.759], [0.876, 7.78, 7.669], [3.434, 0.142, 8.37], [4.806, 1.684, 0.129], [3.895, 9.217, 5.593], [7.414, 3.726, 6.785], [3.198, 1.265, 2.76], [1.168, 0.016, 4.336], [0.038, 4.55, 2.538], [1.222, 9.612, 1.722], [9.825, 7.183, 5.518], [5.785, 9.646, 7.825], [8.702, 5.456, 0.551], [6.96, 7.101, 1.367], [0.298, 2.36, 5.243], [2.02, 1.74, 10.271], [0.377, 1.797, 2.384], [10.054, 4.335, 6.893], [6.667, 8.966, 5.473], [7.925, 7.706, 3.683], [2.869, 3.614, 4.286], [6.581, 1.089, 5.304], [8.127, 3.206, 1.785]], "Ti": [[4.692, 7.916, 9.922], [10.115, 8.487, 9.063], [5.746, 6.096, 2.225], [5.431, 0.074, 6.15], [1.754, 0.991, 8.69], [5.428, 3.369, 6.523], [6.862, 3.325, 3.186], [7.717, 2.083, 8.251], [7.62, 0.026, 4.035]]}}, "run_times": ["melt and quench on the learned potential PET-MAD-S 1.6 (with VASP's single points, to correct its pressure), 6 runs (97 to 102 atoms): 4,084 to 8,357 s each on 4 vCPUs (AMD EPYC).", "r²SCAN+rVV10 relaxation in VASP, 6 runs (97 to 102 atoms): 232 to 506 s each on 16 vCPUs (AMD EPYC, Intel Xeon).", "r²SCAN response to a field in VASP, 4 runs (97 to 102 atoms): 499 to 1,028 s each on 16 vCPUs (AMD EPYC, Intel Xeon).", "r²SCAN+rVV10 force constants in VASP, 4 runs (97 to 102 atoms): 454 to 637 s each on 16 vCPUs (AMD EPYC, Intel Xeon).", "r²SCAN+rVV10 elastic constants in VASP, 6 runs (97 to 102 atoms): 626 to 4,300 s each on 16 vCPUs (AMD EPYC, Intel Xeon).", "HSE06 levels in VASP, 4 runs (97 to 102 atoms): 90 to 231 s each on 16 vCPUs (AMD EPYC, Intel Xeon).", "r²SCAN optical spectrum in VASP, 4 runs (97 to 102 atoms): 289 to 439 s each on 16 vCPUs (AMD EPYC, Intel Xeon)."]}